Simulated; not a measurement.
{"formula": "YSc2P3", "space_group": "P-3m1", "property": "plasma frequency and Fermi velocity", "method": {"name": "r²SCAN", "program": "The DFT code and BoltzTraP2 26.3.1", "known_error": "In our tests on 28 metals, its plasma frequencies missed the measured ones by 13% in the median and were mostly too high, most of all in the magnets Fe and FeSn, at 1.7 and 2.6 times the measured."}, "notes": ["BoltzTraP2 interpolated the bands from 204 irreducible k-points. The sums over the Fermi surface are at 300 K, without spin–orbit coupling. The plasma frequency is Drude's, unscreened. All electrons are taken to have one mean free path λ, which isn't calculated. Correlations that make electrons heavier are left out."], "values": {"plasma_frequency_eV": 2.43, "rms_fermi_velocity_1e5_m_per_s": 6.91, "resistivity_times_mean_free_path_1e-16_ohm_m2": 58.3}, "structure": {"cell": {"a": 3.851, "c": 9.416}, "sites": [["Y", "1a", 0, 0, 0], ["Sc", "2d", "1/3", "2/3", 0.3396], ["P", "1b", 0, 0, 0.5], ["P", "2d", "1/3", "2/3", 0.8198]], "relaxed_in": "r²SCAN", "starting_structure": "a calculated one from the Open Quantum Materials Database"}, "ground_state": {"method": "r²SCAN", "program": "dft", "energy_above_hull_meV_per_atom": 19, "magnetic_order": "none"}, "notes_on_the_results": {"notes": ["On their own k-mesh, these sums have 0.095 states per eV and atom at the Fermi level.", "The resistivity times λ is 58.3 × 10⁻¹⁶ Ω m² in the ab plane and 58.4 along c, with a harmonic mean of 58.3."]}, "run_times": {"this_property": ["r²SCAN single point with band energies, 2 runs (6 atoms, 450 k-points): 9 s (bands at 69 k-points) and 13 s (bands at 204 k-points) on 4 vCPUs (AMD EPYC).", "r²SCAN single point with band energies (6 atoms, 450 k-points, bands at 320 k-points): 8 s on 16 vCPUs (AMD EPYC).", "BoltzTraP2, band interpolation and Boltzmann transport, 2 runs (6 atoms, 4 bands): 5 s (69 irreducible k-points) and 5 s (204 irreducible k-points) on 4 vCPUs (AMD EPYC).", "Together these used 4.3 vCPU-minutes."]}}